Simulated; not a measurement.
{"formula": "BaRuSb2", "space_group": "Cmcm", "property": "relaxed structure and formation energy", "method": {"name": "r²SCAN+rVV10", "program": "dft"}, "notes": ["A learned potential took the relaxation's first steps, and DFT finished it. No distortion of lower symmetry was looked for, except any that an order of spins or orbitals brings, so the crystal may be unstable against one.", "The values with spin–orbit coupling rest on a further run, with no atom moved. All the others leave it out.", "The hull is built from a list of measured and predicted phases of these elements, in the same method. Most of those were relaxed by a learned potential and then loosely by DFT, which in a few left the potential's cell as it was.", "In our tests the cohesive energies of 22 transition metals missed by 0.4 eV per atom on average, and a compound carries its elements' errors in proportion.", "The states at the Fermi level are averaged over about 0.1 eV.", "A label such as Sb1 counts that element's sites, in the structure's order.", "The formation energy is relative to bcc Ba, hcp Ru and rhombohedral Sb.", "Our list of phases has no other structure of this formula, so none was compared."], "values": {"formation_energy_eV_per_atom": -0.639, "energy_above_hull_meV_per_atom": 86, "cohesive_energy_eV_per_atom": 4.27, "band_gap_eV": 0.0, "states_at_fermi_level_per_eV_per_atom": 0.58, "unenhanced_sommerfeld_coefficient_mJ_per_K2_per_mol_of_atoms": 1.36, "density_g_per_cm3": 7.39, "volume_Å3_per_atom": 27.08, "magnetic_order": "none", "formation_energy_with_spin_orbit_eV_per_atom": -0.639, "band_gap_with_spin_orbit_eV": 0.0, "states_at_fermi_level_with_spin_orbit_per_eV_per_atom": 0.58, "dimensions_of_bonding": 3, "is_polar": false, "nearest_neighbours_Å": {"Ru–Sb": 2.54, "Ba–Sb": 3.57}, "neighbours": {"Ba": "10 Sb at 3.57 to 3.76 Å and 5 Ru (4 at 3.74 and 1 at 3.81 Å)", "Ru": "5 Sb (1 at 2.54 and 4 at 2.68 Å) and 5 Ba (4 at 3.74 and 1 at 3.81 Å)", "Sb1": "1 Ru at 2.54 Å, 2 Sb at 3.06 Å and 6 Ba (4 at 3.58 and 2 at 3.76 Å)", "Sb2": "4 Ru at 2.68 Å, 4 Sb at 3.43 Å and 4 Ba (2 at 3.57 and 2 at 3.62 Å)"}, "lowest_mixture_of_other_formulas": [{"formula": "Ba5Sb4", "space_group": "Cmce", "share_of_atoms": 0.45, "formation_energy_eV_per_atom": -1.316, "structure_is_from": "the Materials Project"}, {"formula": "RuSb2", "space_group": "Pnnm", "share_of_atoms": 0.45, "formation_energy_eV_per_atom": -0.296, "structure_is_from": "the Materials Project"}, {"formula": "Ru", "share_of_atoms": 0.1}], "energy_above_that_mixture_meV_per_atom": 86}, "structure": {"cell": {"a": 4.818, "b": 18.463, "c": 4.872}, "sites": [["Ba", "4c", 0, 0.1061, 0.25], ["Ru", "4c", 0, 0.3124, 0.25], ["Sb", "4c", 0, 0.45, 0.25], ["Sb", "4c", 0, 0.7486, 0.25]], "relaxed_in": "r²SCAN+rVV10", "before_relaxation": {"source": "a calculated one from the Alexandria database", "space_group": "Cmcm", "cell": {"a": 4.874, "b": 18.76, "c": 4.89}, "sites": [["Ba", "4c", 0, 0.1065, 0.25], ["Ru", "4c", 0, 0.3123, 0.25], ["Sb", "4c", 0, 0.4488, 0.25], ["Sb", "4c", 0, 0.7492, 0.25]]}}, "notes_on_the_results": {"notes": ["No lower state came from starting with parallel or opposed spins."], "on_the_method": {"known_error": "On compounds with a large volume per atom in our tests, it missed measured formation enthalpies by 0.06 eV per atom and volumes by 1.7% on average. Its competing phases and elements may have used any of our builds. Put on one zero, their energies agreed within 0.13 meV per atom in nine of ten, but about one magnetic run in fifty ended in another state."}}, "run_times": {"relaxation_and_ground_state": ["The learned potential PET-MAD, first guess at the structure, which DFT may not use (8 atoms): 14 s on 4 vCPUs (AMD EPYC).", "r²SCAN+rVV10 single point, 9 runs (8 atoms): from 8 s (200 k-points, light settings) to 21 s (189 k-points, spin-polarised, light settings) on 4 vCPUs, summing to 2.0 min.", "r²SCAN+rVV10 single point, 4 runs (16 atoms, spin-polarised, light settings): from 7 s to 14 s (both of those: 80 k-points) on 16 vCPUs, summing to 46 s.", "r²SCAN+rVV10 relaxation (8 atoms, 160 k-points, 6 steps): 8 s on 16 vCPUs (AMD EPYC).", "r²SCAN+rVV10 single point with band energies (8 atoms, 216 k-points, bands at 202 k-points): 11 s on 16 vCPUs (Intel Xeon).", "r²SCAN+rVV10 single point with density of states (8 atoms, 100 k-points, 800-point k-mesh for the density of states): 7 s on 16 vCPUs (AMD EPYC).", "r²SCAN+rVV10+SOC single point with density of states (8 atoms, 100 k-points, 800-point k-mesh for the density of states): 18 s on 16 vCPUs (AMD EPYC).", "Together these used 33 vCPU-minutes."]}}